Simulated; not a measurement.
{"formula": "K2S2O7", "space_group": "C2/c", "property": "effective masses", "method": {"name": "r²SCAN without spin–orbit coupling or phonons, as the bare bands' conductivity masses, averaged over each edge's carriers at 300 K", "program": "The DFT code and BoltzTraP2 26.3.1", "known_error": "We have no test on bands as narrow as its holes', whose masses depend strongly on the functional, and whose real carriers often hop as small polarons, while in our tests the electrons' masses of 12 semiconductors were 8% off HSE06's."}, "notes": ["A carrier's mass is the harmonic mean over directions.", "The distance to the next band is the least at one k-point, among the states within 0.1 eV of the edge.", "A density-of-states mass gives the effective density of states at 300 K, and can lie under the conductivity mass where a band isn't parabolic.", "Values are capped at 50 mₑ. A heavier mass is only rough, and the interpolation's noise can make it far too light.", "Coordinates of k are in the reciprocal axes of the conventional cell.", "The remaining notes are on the crystal's structure and ground state.", "The gap in r²SCAN is typically 20 to 30% too narrow, by our tests."], "caution": "Some of these results are doubtful; see the notes after them.", "structure": {"cell": {"a": 12.314, "b": 7.306, "c": 7.285, "beta": 93.42}, "sites": [["K", "8f", 0.147, 0.148, 0.3564], ["S", "8f", 0.1026, 0.3189, 0.8604], ["O", "4e", 0, 0.5757, 0.25], ["O", "8f", 0.057, 0.2113, 0.0046], ["O", "8f", 0.1523, 0.2054, 0.7246], ["O", "8f", 0.1682, 0.473, 0.9229]], "relaxed_in": "r²SCAN", "starting_structure": "a measured one from the Crystallography Open Database"}, "values": {"electron_mass_mₑ": 0.59, "electron_masses_by_direction_mₑ": {"at 2° from [101]": 0.48, "along b": 0.65, "at 27° from [10−1]": 0.68}, "electron_density_of_states_mass_mₑ": 0.59, "effective_density_of_conduction_states_at_300_K_per_cm3": 1.1e+19, "conduction_bottom_at": "Γ", "distance_to_the_next_conduction_band_eV": 1.08, "hole_mass_mₑ": 31, "hole_masses_by_direction_mₑ": {"along c": 15, "along b": 39, "normal to the bc plane": "over 50"}, "hole_density_of_states_mass_mₑ": 27, "effective_density_of_valence_states_at_300_K_per_cm3": 3.5e+21, "valence_top_at": "near k = (0.37, 0.44, 0.23)", "distance_to_the_next_valence_band_eV": 0.0}, "ground_state": {"method": "r²SCAN", "program": "dft", "energy_above_hull_meV_per_atom": 0, "magnetic_order": "none"}, "notes_on_the_results": {"notes": ["Holes, whose edge lies at a point near k = (0.37, 0.44, 0.23): 15.3 mₑ along c, 38.7 along b and 170 normal to the bc plane, with a harmonic mean of 30.9. Their density-of-states mass, with all bands and valleys, is 27.0 mₑ. At the edge's own wavevector, the next band lies 0.07 eV lower. Among the states within 0.1 eV of the edge, that vertical distance falls to zero.", "A check of the slopes at some points suggests that the interpolation makes the holes about 10% too light."]}, "run_times": {"this_property": ["r²SCAN single point with band energies, 5 runs (22 atoms, 36 k-points): from 7 s (bands at 53 k-points) to 25 s (bands at 320 k-points) on 16 vCPUs (AMD EPYC), summing to 94 s.", "r²SCAN single point with band energies (22 atoms, 36 k-points, bands at 1 k-point): 10 s on 4 vCPUs (AMD EPYC).", "BoltzTraP2, band interpolation and Boltzmann transport (22 atoms, 7 bands, 470 irreducible k-points): 6 s on 4 vCPUs (AMD EPYC).", "Together these used 26 vCPU-minutes."]}}